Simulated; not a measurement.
{"formula": "LaCrAl5", "space_group": "P4/mmm", "property": "plasma frequency and Fermi velocity", "method": {"name": "r²SCAN", "program": "The DFT code and BoltzTraP2 26.3.1", "known_error": "In our tests on 28 metals, its plasma frequencies missed the measured ones by 13% in the median and were mostly too high, most of all in the magnets Fe and FeSn, at 1.7 and 2.6 times the measured."}, "notes": ["BoltzTraP2 interpolated the bands from 507 irreducible k-points. The sums over the Fermi surface are at 300 K, without spin–orbit coupling. The plasma frequency is Drude's, unscreened. All electrons are taken to have one mean free path λ, which isn't calculated. Correlations that make electrons heavier are left out.", "These are the figures of the magnetic order that is given, and can change much with that order.", "The remaining notes are on the crystal's structure and ground state.", "r²SCAN puts the magnetic metals Cr, Fe and Co too low in energy beside many of their compounds, so one that has been made can seem unstable, most of all where that element is among its competing phases.", "r²SCAN can give a metal moments that are too large, or that the real one lacks, and can choose the wrong order."], "structure": {"cell": {"a": 4.456, "c": 7.126}, "sites": [["La", "1a", 0, 0, 0], ["Cr", "1b", 0, 0, 0.5], ["Al", "1c", 0.5, 0.5, 0], ["Al", "4i", 0, 0.5, 0.3092]], "relaxed_in": "r²SCAN", "starting_structure": "a guess, made by putting other elements into a known structure and scaling its cell"}, "values": {"plasma_frequency_eV": 3.15, "rms_fermi_velocity_1e5_m_per_s": 4.36, "resistivity_times_mean_free_path_1e-16_ohm_m2": 24.0, "lowest_plasma_frequency_eV": 1.86, "highest_plasma_frequency_eV": 3.63, "resistivity_times_mean_free_path_along_best_axis_1e-16_ohm_m2": 19.2, "resistivity_times_mean_free_path_along_worst_axis_1e-16_ohm_m2": 48.1}, "ground_state": {"method": "r²SCAN", "program": "dft", "energy_above_hull_meV_per_atom": 193, "magnetic_order": "antiferromagnetic"}, "notes_on_the_results": {"notes": ["The plasma frequency is 3.63 eV in the ab plane and 1.86 along c, with a root mean square of 3.15. On their own k-mesh, these sums have 0.40 states per eV and atom at the Fermi level.", "The resistivity times λ is 19.2 × 10⁻¹⁶ Ω m² in the ab plane and 48.1 along c, with a harmonic mean of 24.0."]}, "run_times": {"this_property": ["r²SCAN single point with band energies, 7 runs (14 atoms, 324 k-points, spin-polarised): from 13 s (bands at 40 k-points) to 31 s (bands at 320 k-points) on 16 vCPUs (AMD EPYC), summing to 2.9 min.", "BoltzTraP2, band interpolation and Boltzmann transport, 4 runs (14 atoms, 12 bands): from 3 s (40 irreducible k-points) to 5 s (507 irreducible k-points) on 4 vCPUs (AMD EPYC), summing to 15 s.", "Together these used 47 vCPU-minutes."]}}